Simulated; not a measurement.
{"material": "amorphous Ge₄₉Te₃₂Se₁₉", "nominal_atomic_percent": {"Ge": 49.0, "Se": 19.0, "Te": 32.0}, "how_its_cells_were_made": "A learned potential (a NEP) cooled 6 melts of about 100 atoms (starting temperature 1200 K) at 0.7 to 2.1 K/ps, under 0.3 GPa, and another, PET-MAD, annealed them. VASP, in r²SCAN+rVV10 without spin, then relaxed each glass's atoms and volume at 0 K. The melts were cooled under a load, which was chosen to bring six trial glasses near their measured densities. So fast a quench leaves more disorder than a real glass has, and the composition may really crystallise or unmix.", "cell": "Number 2 of 6. One cell's values scatter about the glass's.", "atoms_in_the_cell": {"Ge": 49, "Se": 19, "Te": 32}, "structure": {"method": "A learned potential's quench, last relaxed in r²SCAN+rVV10 by our DFT code.", "cubic_cell_side_angstrom": 14.301, "positions_angstrom": {"Ge": [[13.33, 9.41, 9.3], [0.47, 10.03, 5.06], [4.21, 8.88, 6.84], [0.05, 6.76, 1.21], [5.16, 7.23, 3.02], [7.48, 11.73, 13.15], [8.31, 1.03, 12.92], [11.87, 12.95, 3.64], [12.62, 9.37, 12.76], [12.35, 6.11, 12.14], [12.07, 14.21, 11.79], [12.92, 3.67, 12.94], [1.01, 2.6, 6.57], [8.42, 9.65, 1.73], [9.94, 13.03, 2.04], [4.94, 3.66, 4.01], [1.37, 12.98, 3.4], [9.62, 7.26, 4.94], [5.81, 4.27, 8.37], [3.33, 12.31, 11.65], [2.14, 0.2, 11.9], [13.65, 11.47, 13.84], [13.53, 0.95, 6.16], [8.42, 11.12, 5.55], [5.9, 14.23, 13.25], [10.77, 6.56, 10.23], [9.49, 8.69, 10.6], [8.23, 3.94, 10.68], [0.96, 2.12, 10.77], [10.37, 5.07, 1.8], [3.45, 2.47, 0.18], [4.14, 6.23, 0.78], [11.35, 1.61, 7.21], [3.36, 11.6, 14.01], [10.64, 8.45, 6.9], [7.06, 6.57, 8.64], [2.26, 2.5, 8.69], [8.7, 0.63, 7.51], [2.71, 13.39, 1.27], [10.77, 12.05, 5.7], [4.81, 9.32, 11.23], [6.29, 13.88, 4.84], [4.9, 4.79, 11.91], [8.59, 3.03, 4.33], [2.85, 14.0, 6.21], [4.37, 12.21, 5.38], [1.31, 6.48, 5.68], [7.18, 6.99, 5.53], [9.75, 0.75, 0.64]], "Se": [[9.4, 3.23, 12.59], [7.12, 5.99, 11.22], [14.2, 4.67, 6.33], [12.21, 10.21, 6.39], [1.06, 3.91, 12.35], [10.03, 11.24, 0.46], [4.91, 7.9, 9.1], [7.29, 12.92, 6.91], [4.26, 1.59, 12.19], [6.37, 8.97, 4.22], [11.3, 7.63, 13.75], [6.61, 2.47, 9.87], [6.93, 5.59, 3.41], [1.33, 0.49, 14.16], [11.3, 10.27, 10.83], [9.74, 0.99, 5.2], [4.41, 11.2, 7.54], [12.2, 7.3, 8.38], [9.15, 2.78, 1.79]], "Te": [[10.54, 8.9, 3.13], [3.89, 5.98, 5.17], [1.49, 9.83, 0.01], [2.98, 10.68, 3.74], [7.68, 12.14, 3.09], [5.79, 4.26, 0.24], [13.0, 4.38, 1.37], [13.97, 12.47, 11.23], [0.02, 7.76, 11.34], [9.8, 4.64, 8.74], [2.61, 1.88, 4.64], [3.27, 4.86, 8.9], [10.74, 4.87, 4.59], [3.86, 0.49, 8.53], [2.27, 10.4, 10.32], [7.73, 9.08, 12.51], [13.66, 11.28, 2.66], [5.53, 10.42, 0.41], [12.26, 0.65, 0.01], [4.83, 0.62, 1.77], [2.07, 5.05, 1.77], [10.94, 13.34, 7.99], [12.71, 1.9, 10.16], [13.99, 7.57, 3.94], [3.56, 7.11, 12.67], [0.47, 13.06, 6.9], [5.83, 12.55, 10.89], [1.52, 8.38, 7.49], [13.19, 0.92, 3.53], [9.52, 13.7, 11.25], [8.63, 9.51, 8.22], [6.27, 2.81, 6.23]]}}, "density": {"method": "The volume that VASP's r²SCAN+rVV10 gave after the learned potential's quench.", "known_error": "It was about 4% under the measured density in 32 chalcogenide glasses and films.", "g_per_cm3": 5.19}, "thermal_conductivity": {"method": "Calculated by the harmonic theory of Allen and Feldman, in r²SCAN+rVV10 without spin, by our plane-wave PAW DFT code. That relaxed the cell's atoms again at its volume, to 0.003 eV/Å, and found its force constants by perturbation theory, at 300 eV and Γ. They were interpolated to 4×4×4 wavevectors. The long-ranged forces of the Born charges are left out in this cell, and the levels there are smeared by 0.05 eV. A mode's diffusivity sums its couplings to the others by the heat flux, and we gave that sum's delta function a Gaussian's standard deviation of 0.36 meV, which is four spacings of the lower half of the modes. The modes have Bose–Einstein statistics, and the structure is frozen at every temperature. Anharmonicity, the long free paths of sound waves, any electrons' heat and a film's interfaces are left out.", "known_error": "It usually reads low, and it failed its check on changes. For about 35 chalcogenide glasses and films at room temperature, it gave a median of about 0.75 of the measured value, and 0.6 to 1.15 for eight in ten. Most bulk selenides read about 0.7, as did Ge₂Sb₂Te₅, the best-measured film, while one laboratory's films and two Te-rich glasses mostly read high. It followed the changes among bulk Ge–Ga–Se glasses, but among like tellurides it did worse than assuming none. Other temperatures are unchecked, and many such glasses soften or crystallise below 600 K.", "at_300_k_w_per_m_k": 0.166, "along_x_y_and_z_at_300_k_w_per_m_k": [0.174, 0.17, 0.154], "by_temperature_w_per_m_k": {"100 K": 0.153, "150 K": 0.161, "200 K": 0.164, "250 K": 0.165, "300 K": 0.166, "400 K": 0.167, "500 K": 0.167, "600 K": 0.168}, "notes_on_the_results": {"cautions": ["Its response to a field was very uneven, or off by over 10% by the program's estimate, so it was run again without the field."]}}, "notes_on_the_results": {"remarks": ["1 of the 6 melts showed Bragg peaks at first, and ended amorphous only when cooled again, faster."]}, "run_times": ["r²SCAN+rVV10 relaxation, perturbation theory with a field and Allen–Feldman sums in our DFT code (100 atoms): 1,894 s on 16 vCPUs (AMD EPYC).", "r²SCAN+rVV10 relaxation, perturbation theory and Allen–Feldman sums in our DFT code (100 atoms): 815 s on 16 vCPUs (AMD EPYC)."]}